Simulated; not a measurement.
{"film": "amorphous In₂O₃", "defect": "one added F", "series": "Added F atoms in amorphous In₂O₃, from site to site", "method": "Plane-wave PAW DFT in our DFT code, at the one k-point (¼, ¼, ¼) and at the film's own fixed lattice. r²SCAN found the structures, with the middle of a smooth cutoff at 330 eV in the searches and then at 540 eV. HSE06, DD-PBE0 and HISS are single points at those structures, at 510 eV. DD-PBE0 has 1/ε∞ = 0.243 of exact exchange, by the film's calculated ε∞, and HISS is a double range-separated hybrid. An even number of electrons was relaxed without spin, and then tested for a lower magnetic state in r²SCAN, but not in the hybrids. \"HSE06, relaxed\" is no single point, but has each structure converged again in HSE06. At each charge DFT relaxed starting structures about the site. Where a first round of those gave a form of the wanted sort, with an even number of electrons, a learned potential proposed more. The lowest form of that sort was taken, which needn't be the lowest in the cell. Where hops were searched, it then settled, step by step, into any lower minimum that it reaches with its charge kept, either over less than 0.2 eV or, if that minimum is no hop away, by a way no higher than its lowest hop. The film wasn't annealed about it. Only the ion F⁻ was searched, between the film's atoms or in the place of an O that it pushes out. The first starts lay within about 3.5 Å of the chosen O, and were followed wherever they relaxed to. A formation energy has the Fermi level at the same method's conduction edge, counts F from ½F₂ at rest, and has Kumagai and Oba's correction for a charge's images. The edges are from a 2×2×2 mesh through Γ. Electrons that spread over more than a quarter of the atoms are the band's, and give no value. Atoms' charges and spins, lengths and harmonic wavenumbers are r²SCAN's, the last with all but the defect's own atoms held. A free energy adds the ideal gases, those atoms' modes and an O₂'s spin states, less the chosen O's three modes for each O of the film that those atoms include or replace, and no other change in the film's vibrations or edges. To see whether the glass itself had relaxed, each of r²SCAN's forms was undone and relaxed, which can miss a gain. A form one hop away wasn't, and may include one. It's the end of a hop that was recorded, and others may end lower. In, Ga and Zn count as bonded to O, F or N within 2.65, 2.35 and 2.5 Å, and to Cl within 0.35 more. Two anions are bonded within 2.1 Å, or 2.3 with Cl. A metal's count of O leaves out an added O₂. Its bond to O is broken or made if it passes that length by 0.15 Å on both sides. Coordinates are in Å from the middle of the defect's anions, or from the O that has most of a lone hole, as are a form's distances to the chosen site and to other forms. The film's change leaves out any atom that is added or taken out, with its bonds.", "film's_making": "The film is modelled by 7 cubic, periodic and stoichiometric cells of 180 atoms, with no surface and no hydrogen of their own. A learned potential cooled each from a melt, at 30 K/ps from 1,900 to 700 K, at no pressure. Most compositions were cooled more slowly, but those like this one then tend to crystallise. 5 more of this film's cells were dropped for beginning to crystallise. r²SCAN relaxed the cells to zero pressure, though a cube keeps a shear stress of about 1 GPa, and aged them: it put a vacancy (neutral, and +2) or a proton at each O, or a hydride beside each metal atom, relaxed, undid that and relaxed again, and kept any form that was over 0.04 eV lower with no O–O or metal–metal bond. A wider search can still find lower ones. A sputtered or ALD film isn't made so, and its structure may differ.", "known_errors": "At 30 sites of ten such defects in three compositions, r²SCAN's search was repeated with up to twice the starts and other random shakes. Of their 55 forms, 51 kept their energy within 0.05 eV. The other four differed by 0.3 to 0.5 eV (20 to 35% of r²SCAN's mean gap), two each way, so a search can miss a lower form. In cells four times as large, relaxed again in r²SCAN at the lower cutoff and with no new search, 55 formation energies moved by 0.13 eV, and 39 levels by 0.12 (root mean squares; both about 9% of that gap). Those of charged added O, of two holes and of two trapped electrons moved by up to 0.5. At the same structures, 16 r²SCAN levels differed in VASP by 0.04 eV, and 47 formation energies by 0.08 (root mean squares; 3 and 6% of that gap).", "lab_check": "No energy or level of this defect in an amorphous film was compared with a measurement, so those and their trends with composition are unchecked. In crystals, the enthalpies of making ZnF₂ and GaF₃ from their metals' oxides and F₂, with O₂ given off, were compared with measured ones, at 298 K and with r²SCAN's harmonic modes. HSE06's were 2.5% off (0.05 eV for each F; a root mean square), within our bar of 0.2 eV, r²SCAN's and DD-PBE0's 3%, and HISS's 6%. HSE06's gap of amorphous InGaZnO₄ is 21% under measured ones, and DD-PBE0's and HISS's are 8 to 9% over.", "cell": {"atoms": "In72 O108", "side_Å": 13.59, "film's_density_g/cm³": 6.77}, "site": "cell 7, site 129, an O that was chosen at random, apart from its cell's others", "cell's_gap_eV": {"r²SCAN": 1.05, "HSE06": 2.04, "DD-PBE0": 2.67, "HISS": 3.0, "HSE06, relaxed": 2.14}, "calculated_static_permittivity_in_the_correction": 15.9, "charges": [{"charge": "−1", "starting_structures": "54", "it_is": "a fluoride ion", "its_anions": [{"atom": "F", "its_metals_(and_how_many_O_each_has)": "In at 2.29 Å (4 O), In at 2.29 Å (5 O), In at 2.56 Å (4 O)", "Bader_charge_e": -0.82}], "from_the_chosen_site_Å": 5.85, "film's_change": {"furthest_move": "In by 2.43 Å", "move_over_0.5_Å": "2 In and 5 O", "bonds_broken": "5 In–O", "bonds_made": "5 In–O"}, "atoms_within_3.5_Å_xyz": "F 0.00 0.00 0.00; In -0.45 -2.23 0.26; In 0.11 1.98 1.15; In 2.40 -0.61 0.65; O 1.44 0.48 2.15; O -0.61 -1.92 -1.73; In -0.62 -0.17 -2.81; O 2.68 0.34 -1.15; O 1.27 2.69 -0.37; O 1.59 -2.48 0.71; O -1.21 -1.88 2.11; O -1.21 1.30 2.67; O -1.66 2.86 0.34; In -0.10 -0.45 3.32; O -2.45 0.66 -2.34", "its_own_atoms'_wavenumbers_cm⁻¹": [328, 204, 170], "formation_energy_eV": {"r²SCAN": -3.13, "HSE06": -3.06, "DD-PBE0": -3.34, "HISS": -3.7, "HSE06, relaxed": -3.09}, "of_which_the_images'_correction_in_r²SCAN_eV": 0.09, "to_add_for_a_free_energy_eV": {"against": "1 bar of F₂"}}], "notes": ["At charge −1, this is the form into which it settled while its hops were searched, 0.19 eV under the first search's lowest in r²SCAN."], "note_on_the_runs": "A run of rough relaxations has up to four, with the time of all and the steps of the longest.", "run_times": ["rough r²SCAN relaxations of a search, in our DFT code, 18 runs (180 to 181 atoms): 76 to 1,301 s each on 4 vCPUs (AMD EPYC, Intel Xeon).", "relaxations with a learned potential, and not DFT (181 atoms): 7 s on one shared H100.", "r²SCAN relaxation and single point, in our DFT code, 3 runs (180 to 181 atoms): 206 to 740 s each on 8 vCPUs (AMD EPYC, Intel Xeon).", "single points in HSE06, DD-PBE0, HISS, with the search for lower states, in our DFT code, 2 runs (181 atoms): 43 to 53 s each on one H100.", "HSE06 relaxation and single point, in our DFT code, 3 runs (180 to 181 atoms): 21 to 34 s each on one H100.", "r²SCAN force constants by finite differences, in our DFT code, 3 runs (180 to 181 atoms): 282 to 888 s each on 8 vCPUs (AMD EPYC, Intel Xeon).", "the molecule F₂ in each method, with its modes, in our DFT code (2 atoms): 136 s on 8 vCPUs (AMD EPYC).", "rough r²SCAN relaxations of a search, in our DFT code (180 atoms): 52 s on 8 vCPUs (AMD EPYC).", "r²SCAN relaxation and single point, in our DFT code (180 atoms): 17 s on one H200.", "single points in HSE06, DD-PBE0, HISS, with the search for lower states, in our DFT code (180 atoms): 46 s on one H200.", "single points in r²SCAN, HSE06, DD-PBE0, HISS, with the search for lower states, in our DFT code (180 atoms): 144 s on one H200.", "single points in HSE06, with the search for lower states, in our DFT code (180 atoms): 45 s on one H200."]}